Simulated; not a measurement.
{"formula": "SrAl2O4", "space_group": "P2_1", "property": "the gap in a hybrid made for molecules, with unscreened exchange at long range", "method": {"name": "a long-range corrected hybrid, starting from the crystal as relaxed in r²SCAN", "program": "dft", "settings": {"hybrid": "CAM-B3LYP"}, "run_in": "CAM-B3LYP", "as_run": ["The DFT code calculated the crystal as relaxed in r²SCAN, with no atom moved, in CAM-B3LYP, which has 19% exact exchange at short range and 65% at long range, with parameters fitted to molecules."], "in_general": "CAM-B3LYP (Yanai et al., 2004) and LC-ωPBE (Vydrov and Scuseria, 2006) lack a crystal's screening. Spin–orbit coupling and zero-point motion are left out. Allowing for those, in our tests CAM-B3LYP's gaps were 1 to 3 eV too wide in semiconductors and main-group oxides, and LC-ωPBE's 4 to 5, reaching 5 and 7 with partly filled d shells. CAM-B3LYP was within about 1 eV in alkali halides and alkaline-earth fluorides. The DFT code gives the levels and the moments. Our own scripts find the band edges, taking levels between the k-mesh's points from a like hybrid of shorter range."}, "notes": ["The DFT code calculated the crystal as relaxed in r²SCAN, with no atom moved, in CAM-B3LYP, which has 19% exact exchange at short range and 65% at long range, with parameters fitted to molecules."], "structure": {"cell": {"a": 5.164, "b": 8.808, "c": 8.445, "beta": 93.5}, "sites": [["Sr", "2a", 0.199, 0, 0.0303], ["Sr", "2a", 0.2516, 0.9929, 0.4898], ["Al", "2a", 0.2, 0.323, 0.32], ["Al", "2a", 0.2222, 0.3247, 0.7082], ["Al", "2a", 0.2713, 0.6547, 0.2], ["Al", "2a", 0.2883, 0.662, 0.8099], ["O", "2a", 0.0623, 0.1985, 0.8287], ["O", "2a", 0.0979, 0.8276, 0.7941], ["O", "2a", 0.1016, 0.5093, 0.7322], ["O", "2a", 0.1181, 0.275, 0.5131], ["O", "2a", 0.3439, 0.5027, 0.3282], ["O", "2a", 0.3541, 0.6064, 0.0082], ["O", "2a", 0.4083, 0.1769, 0.2687], ["O", "2a", 0.4369, 0.8218, 0.2639]], "relaxed_in": "r²SCAN", "starting_structure": "a measured one from the Crystallography Open Database"}, "values": {"band_gap_by_CAM-B3LYP_in_eV": 9.13}, "notes_on_the_results": {"notes": ["Band gap (CAM-B3LYP): 9.13 eV, indirect, from the zone-boundary point k = (0.5, 0, 0) to Γ. The least direct gap is 9.22 eV, at Γ. r²SCAN's own gap is 4.92 eV, and its least direct gap is 5.01 eV. Here k is in the reciprocal axes of the conventional cell."]}, "run_times": {"this_calculation": ["CAM-B3LYP single point (28 atoms, 16 k-points): 2.7 min on 16 vCPUs (Intel Xeon).", "The DFT code, double-range-separated hybrid single point with band energies (28 atoms, 16 k-points, bands at 4 k-points): 2.2 min on 16 vCPUs (AMD EPYC).", "Together these used 78 vCPU-minutes."]}}